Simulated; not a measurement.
{"material": "amorphous SiO₂/largely crystalline HfO₂ with an oxide layer of Ce, at 10.9×10¹⁴ cations/cm²", "family": "thinner and thicker dipole layers between amorphous silica and largely crystalline hafnia", "design": {"dopant": "Ce", "codopant": null, "share": 50, "cations": 12}, "added_cations_1e14_per_cm2": {"Ce": 10.88}, "method": "Learned potentials made this structure. NEP89 quenched the two films, and PET-MAD relaxed them, and then, with every mass set to 25 u, melted the middle of the stack at 5000 K, held it at 3200 K for 4.5 ps, cooled it to 1400 K in 9 ps and then to 100 K, and relaxed it. r²SCAN at 500 eV (PAW, Γ point, dipole correction) then relaxed it for up to 12 steps, towards 0.12 eV/Å. Atoms tagged 0 stayed where the potentials put them, and those tagged 2 moved as one body. The undoped stacks' and crystalline oxides' values were calculated beforehand in the DFT code, with the same PAW files. A threshold shift is the vacuum step of a blank, which is the same stack with a layer of HfO₂, less this stack's. The blank's layer has as many cations as this one. What HSE06 adds to the blank is taken from a blank with eight. No cell was tested for whether bonds still join the silica to the hafnia.", "check_against_measurements": "At this dose the method failed its check. With La, Al and Y, mean shifts from the blank were 0.37 V off, where predicting no shift gives 0.29, though the three came out in the measured order. From the stack with no layer, which wasn't the check's zero, they were 0.20 V off. The measured values were interpolated or scaled from other doses, and the other elements and quantities are unchecked at this one. No measured shift was compared for Ce.", "limits": "There is no silicon channel, gate metal or fixed charge, and the layer was put at the interface by hand. The potentials have no explicit long-range electrostatics. PET-MAD's energies favour large dipoles more than r²SCAN's do, so it probably exaggerates differences between layers. The slab's free faces can set its gap. The melt's height is fixed by an assumed volume for each oxide, which the added thickness mostly repeats.", "note": "This is one small glass. Its step scatters from glass to glass by 0.6 to 1.2 V, depending on the layer, so only the mean of many is a prediction. A state's shares are as the DFT code divides it among the atoms, and another division would give other shares.", "zero_of_the_shifts": "The blank only adds HfO₂ to HfO₂, which should shift nothing, yet its vacuum step lies 0.41 ± 0.05 V from that of the stack with no layer, for an unknown cause. So the zero of these shifts is unsure by about that much, and those from the blank were mostly more negative than the measured ones.", "threshold_shift_of_all_cells_V": {"mean": -0.742, "standard_error": 0.063, "cells": 125, "mean_from_the_stack_with_no_layer": -0.341}, "r2SCAN": {"vacuum_step_hafnia_less_silica_eV": -1.339, "slab_gap_eV": 1.278, "highest_filled_state_shares": {"Si": 0.0, "O": 0.94, "Hf": 0.04, "Ce": 0.01}, "lowest_empty_state_shares": {"Si": 0.0, "O": 0.05, "Hf": 0.0, "Ce": 0.95}, "threshold_shift_V": -0.185, "largest_force_left_eV_per_angstrom": 0.209, "dopants": {"Ce": {"effective_coordination_number": 5.36, "oxygen_bond_angstrom": 2.241, "share_of_its_oxygens_on_Si": 0.25, "share_of_its_oxygens_on_Hf": 0.52}}, "Si_O_Si_bridges": 43, "oxygens_on_one_Si": 10, "O_O_bonds": 0}, "structure_from_the_learned_potentials": {"cell_angstrom": [10.5, 10.5, 31.0], "elements": "Si O O O O O O O O O Si Si O Si O O O O O Si O O Si Si Si O O Si O O O O O Si Si Si Si O O O Si O Si O O Si O Si O O O O O O O Si Si O O Si O Si Si O O Si O O O O O Si Hf Hf O Hf Hf O O O Hf O Hf O O O O O O O O O O O Hf Hf O O O O O O O O O O O Hf O O O Hf O Hf Hf O Hf O O Hf O Hf Hf O O Hf O O Hf O O Hf Hf O Hf O O O Hf O Hf O O Hf O O O O O O Ce O Ce Ce Ce O Ce O O O O O O Ce O O O O O Ce O Ce Ce O O Ce O Ce Ce O", "tags": "010010000000111110100001100110100011110101010110101010110010011000011110111212122212222222211122112221121221121212111212122211122111212111121221111111111111111111111111111111111111", "positions_angstrom": [[1.001, 0.464, 6.228], [0.623, 9.155, 9.926], [0.733, 9.462, 5.602], [10.414, 1.648, 5.887], [2.73, 7.895, 10.669], [9.079, 9.995, 8.565], [3.467, 5.588, 7.44], [7.79, 6.24, 5.24], [2.524, 7.428, 5.615], [0.857, 7.606, 7.553], [3.625, 1.691, 6.692], [9.263, 5.832, 5.823], [5.887, 1.985, 12.787], [3.81, 8.977, 11.217], [7.31, 6.526, 11.595], [6.171, 4.149, 11.44], [8.078, 3.752, 15.281], [1.061, 4.887, 7.79], [1.293, 2.875, 15.765], [0.24, 6.236, 8.183], [2.949, 3.075, 7.179], [9.174, 3.035, 7.92], [0.988, 7.881, 5.951], [7.558, 4.963, 11.23], [2.514, 4.258, 11.294], [4.939, 6.402, 5.292], [7.831, 2.153, 5.862], [0.622, 1.892, 14.691], [0.436, 6.535, 9.783], [4.55, 7.909, 7.372], [5.074, 1.942, 10.16], [6.599, 3.22, 7.92], [0.977, 0.293, 7.834], [2.572, 4.368, 8.053], [5.211, 2.796, 11.564], [0.075, 10.391, 9.092], [10.372, 4.289, 12.833], [7.401, 8.963, 10.418], [10.41, 6.859, 5.23], [5.216, 8.332, 11.897], [3.802, 6.824, 6.407], [7.896, 2.308, 10.103], [9.294, 2.764, 6.296], [7.986, 4.823, 9.657], [5.089, 1.95, 6.024], [6.452, 7.747, 10.959], [2.739, 4.238, 9.663], [7.906, 3.385, 8.897], [0.917, 3.844, 11.615], [3.947, 0.714, 7.925], [3.074, 9.796, 12.393], [9.305, 6.053, 7.447], [0.108, 1.167, 10.066], [6.349, 5.993, 7.402], [2.658, 5.626, 12.126], [2.602, 10.226, 13.915], [7.565, 9.588, 8.896], [6.233, 4.165, 5.465], [0.539, 7.759, 12.171], [6.339, 5.727, 5.795], [6.504, 0.295, 8.67], [4.983, 0.643, 9.196], [1.068, 7.802, 10.651], [2.498, 0.951, 5.78], [7.126, 8.416, 7.877], [6.422, 2.822, 6.333], [9.533, 4.225, 5.57], [8.852, 4.365, 12.115], [5.656, 7.14, 9.677], [3.668, 3.255, 11.864], [4.378, 9.908, 10.046], [5.906, 7.376, 8.107], [10.476, 0.19, 20.328], [8.719, 2.754, 21.589], [3.493, 9.274, 22.223], [8.744, 7.034, 25.341], [5.221, 8.152, 21.631], [1.74, 8.288, 23.756], [9.869, 2.233, 17.615], [1.743, 0.313, 23.951], [3.493, 9.7, 24.24], [5.242, 8.288, 23.759], [1.759, 2.843, 21.636], [10.496, 5.884, 25.764], [3.492, 3.077, 25.712], [8.743, 5.561, 23.955], [10.493, 8.324, 25.713], [5.241, 3.037, 23.755], [6.989, 3.076, 25.711], [6.992, 8.326, 25.716], [3.494, 0.637, 25.765], [2.166, 6.907, 16.15], [1.506, 1.615, 19.811], [3.749, 7.093, 18.293], [3.493, 4.449, 24.24], [10.493, 9.699, 24.243], [0.206, 6.825, 21.737], [3.462, 4.086, 22.175], [10.493, 3.076, 25.709], [6.992, 0.637, 25.77], [1.743, 3.039, 23.755], [6.893, 9.466, 22.041], [0.067, 4.788, 18.179], [3.494, 5.886, 25.767], [6.858, 6.802, 21.901], [8.742, 8.288, 23.759], [5.245, 0.312, 23.951], [6.996, 0.24, 20.372], [1.793, 1.136, 13.83], [5.242, 5.563, 23.952], [7.179, 0.229, 15.188], [6.992, 9.699, 24.245], [3.555, 6.904, 21.324], [1.744, 7.033, 25.338], [5.17, 2.927, 21.627], [10.469, 4.185, 21.997], [6.987, 5.482, 20.276], [8.742, 0.312, 23.956], [6.952, 4.19, 21.988], [5.243, 1.784, 25.339], [5.43, 1.711, 19.819], [8.743, 1.784, 25.34], [5.242, 7.034, 25.341], [6.991, 5.887, 25.765], [5.044, 9.681, 20.202], [3.43, 0.57, 19.702], [6.941, 1.681, 21.851], [10.493, 0.636, 25.766], [1.744, 1.786, 25.338], [3.473, 1.646, 21.488], [3.553, 9.665, 18.034], [1.845, 8.141, 21.604], [6.991, 4.45, 24.24], [0.131, 9.453, 22.025], [10.494, 4.449, 24.239], [8.709, 1.386, 19.989], [8.74, 9.493, 20.148], [0.15, 10.01, 18.261], [10.451, 5.398, 20.247], [1.746, 5.564, 23.948], [5.333, 8.629, 18.326], [3.489, 8.327, 25.71], [8.742, 3.038, 23.756], [3.313, 5.662, 19.73], [1.497, 6.867, 19.581], [9.226, 8.878, 16.134], [1.905, 9.546, 20.105], [4.152, 7.015, 14.353], [1.808, 4.266, 20.11], [8.695, 4.089, 20.045], [4.174, 6.086, 16.253], [10.493, 1.658, 21.826], [9.309, 1.737, 11.552], [6.612, 2.387, 14.901], [8.752, 7.949, 21.579], [0.291, 5.445, 13.819], [5.774, 8.981, 14.526], [7.513, 8.32, 13.751], [5.884, 7.257, 19.713], [8.753, 6.541, 19.898], [3.359, 4.562, 17.908], [5.046, 4.439, 20.125], [10.063, 0.783, 15.224], [8.635, 3.959, 17.411], [10.253, 2.803, 13.577], [5.629, 7.867, 16.478], [3.416, 1.844, 18.11], [9.081, 10.488, 12.483], [1.529, 9.101, 14.434], [1.956, 6.913, 13.716], [5.144, 3.734, 15.91], [8.755, 0.219, 17.182], [1.758, 8.41, 17.9], [6.799, 4.856, 18.223], [6.85, 10.015, 18.329], [9.455, 9.225, 14.136], [7.116, 2.215, 17.205], [5.227, 3.137, 18.02], [1.49, 3.059, 17.905], [3.986, 10.244, 14.756]]}, "structure_after_r2SCAN": {"cell_angstrom": [10.5, 10.5, 31.0], "elements": "Si O O O O O O O O O Si Si O Si O O O O O Si O O Si Si Si O O Si O O O O O Si Si Si Si O O O Si O Si O O Si O Si O O O O O O O Si Si O O Si O Si Si O O Si O O O O O Si Hf Hf O Hf Hf O O O Hf O Hf O O O O O O O O O O O Hf Hf O O O O O O O O O O O Hf O O O Hf O Hf Hf O Hf O O Hf O Hf Hf O O Hf O O Hf O O Hf Hf O Hf O O O Hf O Hf O O Hf O O O O O O Ce O Ce Ce Ce O Ce O O O O O O Ce O O O O O Ce O Ce Ce O O Ce O Ce Ce O", "tags": "010010000000111110100001100110100011110101010110101010110010011000011110111212122212222222211122112221121221121212111212122211122111212111121221111111111111111111111111111111111111", "positions_angstrom": [[1.001, 0.464, 6.228], [0.668, 9.209, 9.928], [0.733, 9.462, 5.602], [10.414, 1.648, 5.887], [2.744, 7.856, 10.59], [9.079, 9.995, 8.565], [3.467, 5.588, 7.44], [7.79, 6.24, 5.24], [2.524, 7.428, 5.615], [0.857, 7.606, 7.553], [3.625, 1.691, 6.692], [9.263, 5.832, 5.823], [6.085, 1.808, 12.546], [3.858, 8.878, 11.18], [7.391, 6.473, 11.547], [6.224, 4.121, 11.415], [7.72, 2.972, 15.087], [1.061, 4.887, 7.79], [1.059, 2.53, 15.687], [0.24, 6.236, 8.183], [2.949, 3.075, 7.179], [9.174, 3.035, 7.92], [0.988, 7.881, 5.951], [7.631, 4.905, 11.202], [2.624, 4.185, 11.25], [4.939, 6.402, 5.292], [7.831, 2.153, 5.862], [0.563, 1.577, 14.499], [0.412, 6.565, 9.783], [4.55, 7.909, 7.372], [5.045, 1.96, 10.069], [6.599, 3.22, 7.92], [0.977, 0.293, 7.834], [2.572, 4.368, 8.053], [5.298, 2.75, 11.472], [0.048, 10.45, 9.128], [10.454, 4.079, 12.682], [7.38, 8.935, 10.406], [10.41, 6.859, 5.23], [5.238, 8.191, 11.884], [3.802, 6.824, 6.407], [7.814, 2.306, 10.09], [9.294, 2.764, 6.296], [8.034, 4.818, 9.63], [5.089, 1.95, 6.024], [6.491, 7.669, 10.928], [2.842, 4.186, 9.635], [7.906, 3.385, 8.897], [1.059, 3.749, 11.526], [3.947, 0.714, 7.925], [3.144, 9.62, 12.405], [9.305, 6.053, 7.447], [-0.167, 1.129, 10.207], [6.349, 5.993, 7.402], [2.769, 5.589, 12.019], [2.786, 10.075, 13.939], [7.565, 9.588, 8.896], [6.233, 4.165, 5.465], [0.576, 7.778, 12.166], [6.339, 5.727, 5.795], [6.504, 0.295, 8.67], [4.979, 0.618, 9.175], [1.08, 7.829, 10.619], [2.498, 0.951, 5.78], [7.126, 8.416, 7.877], [6.422, 2.822, 6.333], [9.533, 4.225, 5.57], [8.91, 4.237, 12.037], [5.666, 7.083, 9.667], [3.779, 3.203, 11.892], [4.436, 9.877, 10.071], [5.906, 7.376, 8.107], [10.129, -0.377, 20.234], [8.358, 2.181, 21.459], [3.141, 8.704, 22.081], [8.378, 6.431, 25.208], [4.872, 7.573, 21.509], [1.374, 7.686, 23.624], [9.518, 1.657, 17.406], [1.377, -0.289, 23.819], [3.127, 9.098, 24.108], [4.877, 7.686, 23.626], [1.396, 2.272, 21.511], [10.13, 5.282, 25.632], [3.127, 2.475, 25.579], [8.377, 4.959, 23.822], [10.127, 7.721, 25.581], [4.875, 2.435, 23.622], [6.623, 2.474, 25.578], [6.626, 7.724, 25.583], [3.128, 0.034, 25.632], [2.036, 6.39, 15.942], [1.146, 1.047, 19.704], [3.478, 6.542, 18.16], [3.127, 3.846, 24.108], [10.127, 9.096, 24.11], [-0.112, 6.249, 21.522], [3.093, 3.5, 22.033], [10.128, 2.473, 25.577], [6.626, 0.034, 25.637], [1.377, 2.436, 23.623], [6.536, 8.876, 21.891], [-0.347, 4.193, 18.032], [3.128, 5.284, 25.635], [6.492, 6.203, 21.785], [8.376, 7.686, 23.626], [4.879, -0.29, 23.818], [6.662, -0.328, 20.24], [1.901, 0.933, 13.812], [4.876, 4.96, 23.819], [7.104, -0.306, 15.17], [6.626, 9.096, 24.112], [3.191, 6.349, 21.148], [1.378, 6.431, 25.206], [4.807, 2.345, 21.507], [10.094, 3.603, 21.839], [6.622, 4.901, 20.155], [8.376, -0.29, 23.823], [6.588, 3.595, 21.853], [4.878, 1.181, 25.206], [5.068, 1.142, 19.703], [8.377, 1.182, 25.208], [4.876, 6.431, 25.208], [6.625, 5.285, 25.632], [4.69, 9.12, 20.069], [3.074, -0.005, 19.588], [6.592, 1.092, 21.717], [10.128, 0.034, 25.633], [1.378, 1.183, 25.206], [3.108, 1.067, 21.358], [3.239, 9.1, 17.865], [1.499, 7.581, 21.485], [6.626, 3.847, 24.107], [-0.206, 8.866, 21.89], [10.128, 3.847, 24.107], [8.378, 0.827, 19.849], [8.409, 8.928, 20.021], [-0.155, 9.513, 18.157], [10.066, 4.815, 20.083], [1.38, 4.961, 23.816], [5.036, 8.084, 18.236], [3.123, 7.725, 25.578], [8.376, 2.435, 23.624], [2.935, 5.1, 19.574], [1.144, 6.27, 19.308], [9.363, 8.436, 15.933], [1.58, 8.952, 19.945], [4.164, 6.627, 14.317], [1.442, 3.694, 19.963], [8.305, 3.507, 19.895], [4.04, 5.494, 16.175], [10.132, 1.075, 21.721], [8.847, 1.489, 11.691], [6.12, 1.723, 14.83], [8.391, 7.366, 21.45], [0.347, 5.246, 13.674], [5.764, 8.416, 14.516], [7.522, 7.885, 13.763], [5.587, 6.723, 19.605], [8.381, 5.958, 19.766], [3.03, 4.014, 17.779], [4.678, 3.871, 20.001], [10.01, 0.407, 14.868], [8.233, 3.384, 17.215], [10.302, 2.558, 13.364], [5.526, 7.28, 16.442], [3.047, 1.287, 18.008], [8.887, 10.119, 12.367], [1.844, 8.889, 14.55], [2.015, 6.738, 13.658], [4.799, 3.324, 15.786], [8.526, -0.329, 17.062], [1.47, 7.85, 17.715], [6.404, 4.318, 18.072], [6.552, 9.461, 18.186], [9.521, 8.853, 13.938], [6.696, 1.685, 17.122], [4.856, 2.581, 17.96], [1.128, 2.506, 17.821], [4.252, 10.245, 14.644]]}, "run_times": ["melt and quench of 2 cells with the learned potential PET-MAD, 64 runs (180 atoms): 2,544 to 5,465 s each on 4 vCPUs (AMD EPYC, Intel Xeon).", "r²SCAN relaxation, 127 runs (180 atoms): 558 to 12,392 s each on 16 vCPUs (AMD EPYC, Intel Xeon).", "HSE06 single point, 4 runs (180 atoms): 775 to 987 s each on 16 vCPUs (AMD EPYC, Intel Xeon)."]}